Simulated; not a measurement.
{"material": "Dy on GaP(001)", "family": "semiconductors under one contact", "design": {"semiconductor": "GaP", "face": "(001)", "contact": "Dy"}, "name": "Dy on GaP(001)", "semiconductor": "GaP", "semiconductor_face": "(001)", "contact": "Dy", "contact_structure": "hcp", "contact_space_group": "P6_3/mmc", "spin": "none, so any magnetic order is left out", "terminating_element": null, "segregated_element": null, "method": "Periodic cells of alternating semiconductor and contact, each with two interfaces and its own orientation of the contact, which takes the strain. The learned potential PET-MAD chose each cell's endings and arrangement. Our DFT code then relaxed all but the semiconductor's middle in r²SCAN (PAW, 480 eV). A barrier joins r²SCAN's Fermi level to the bulk's HSE06 band edges through the electrostatic potential in that middle, with spin–orbit coupling in the valence edge. It and the interface energy are means of the cell's two interfaces. The interface energy is against the bulk semiconductor and the strained contact, whose strain energy is the learned potential's, at the chemical potentials given, which are in the middle of any range that is left free, and against the pure element for any added atoms. That with no reservoir has each cell at the potentials that favour it least, of those that the two crystals allow. A relaxation has settled once its forces are under 0.12 eV/Å and the next step promises under 0.03 eV, or once they are under 0.35 eV/Å and two steps have gained under 0.03 eV.", "check_against_measurements": {"summary": "The calculated electron barriers were compared with 84 published values, for cleanly laid metals and a few silicides on 16 semiconductors, and their difference between two semiconductors under one contact was 0.42 eV off (root mean square), or 0.38 eV without two partly finished cases. Diamond, SiC, GaN and ZnO were then set aside, as their barriers had been 0.6 to 1.2 eV off in separate checks of changing the contact, and on the other eleven it was 0.30 eV off, against 0.58 eV for predicting none, with barriers that were 0.16 eV too low on average, and nearly 0.4 eV on ZnS, ZnTe and CdTe. The difference between two contacts on one III–V crystal was worse than predicting none, and so was that between two nitrides or other such compounds on Si or Ge. On Ge, counting a later comparison, six of the seven contacts that were calculated under 0.35 eV measure 0.49 to 0.60. The ordered alloys, InAs, GaSb, AlSb, AlP, BP, BAs, BeTe, CdSe, the polar faces of CdS, compound contacts on any of these but Si and Ge, hole barriers, interface energies and the effect of changing the face are unchecked.", "properties": {"electron barrier": {"bar": "missed, with an error in a change of 0.42 eV, against a bar of 0.40 and 1.50 for predicting no change, once two partly finished cases are counted", "least_change_taken_as_resolved": "0.45 eV"}}, "failed": {"a barrier's change between two contacts on one III–V crystal": "an error in a change of 0.22 eV, against a bar of 0.40 and 0.17 for predicting no change", "a barrier's change between two nitrides or other such compounds on Si or Ge": "an error in a change of 0.36 eV, against a bar of 0.40 and 0.26 for predicting no change"}}, "notes": ["the 4f electrons of Dy are held in the core, as for a trivalent atom", "every interface is clean and at 0 K; the search lets the outer 3 to 4 Å of each crystal mix, which for a reactive metal can take up most or all of the contact, as that may be only 11 Å thick", "the search is short and can miss the lowest arrangement, and the barriers have no image lowering or band bending", "the k-mesh is shifted to leave out the zone's centre, so states at a band's very edge aren't sampled; a negative barrier means that the Fermi level lies in the band, and its size is rough", "VASP supplied the band edges' small steps from the k-mesh to the true extrema, and the spin–orbit shift", "the learned potential was given Y in place of Dy"], "caution": "Some of these results are doubtful; see the notes after them.", "electron_barrier_eV": 1.04, "hole_barrier_eV": 1.19, "hse06_band_gap_eV": 2.23, "interface_energy_J_per_m2": -3.96, "interface_energy_with_no_reservoir_J_per_m2": -3.6, "values_are": "means over the cells", "cells_without_a_result": 0, "barrier_standard_error_eV": 0.7, "barrier_standard_error_is": "from the difference between a cell's two interfaces", "chemical_potentials_against_the_elements_eV": {"Ga": -0.53, "P": -0.53, "Dy": 0.0}, "cells": [{"contact_face": "(10-10)", "contact_strains_percent": [0.1, -2.5], "area_angstrom2": 59.4, "formula": "Dy29Ga33P38", "electron_barrier_eV": 1.04, "hole_barrier_eV": 1.19, "interface_energy_J_per_m2": -3.96, "rough_electron_barriers_at_the_semiconductors_upper_and_lower_faces_from_the_field_in_its_middle_eV": [0.34, 1.74], "depth_of_the_deepest_atom_whose_bonding_differs_from_the_bulks_angstrom": 3.8, "k_mesh": [6, 4, 1], "largest_force_eV_per_angstrom": 0.101, "relaxation_settled": true, "thickest_mixed_layer_angstrom": 7.8, "contact_atoms": 29, "contact_atoms_over_3.6_angstrom_from_the_semiconductors": 3, "structure_from_the_learned_potential": {"lattice_angstrom": [[3.854, 3.854, 0.0], [-7.707, 7.707, 0.0], [-5.203, 2.99, 38.638]], "species": ["Dy", "Dy", "P", "P", "P", "Dy", "Dy", "Dy", "Dy", "P", "P", "Ga", "Dy", "P", "Ga", "Ga", "Dy", "Ga", "P", "P", "P", "Ga", "Ga", "Ga", "Ga", "P", "P", "P", "P", "Ga", "Ga", "Ga", "Ga", "P", "P", "P", "P", "Ga", "Ga", "Ga", "Ga", "P", "P", "P", "P", "Ga", "Ga", "Ga", "Ga", "P", "P", "P", "P", "Ga", "Ga", "Ga", "Ga", "P", "P", "P", "P", "Ga", "Ga", "Ga", "Ga", "P", "P", "P", "P", "Dy", "Dy", "Ga", "Ga", "Dy", "Dy", "P", "Dy", "P", "Ga", "Dy", "Dy", "P", "P", "Dy", "Dy", "P", "Ga", "Ga", "Dy", "Dy", "Dy", "Dy", "Dy", "Dy", "Dy", "Dy", "Dy", "Dy", "Dy", "Dy"], "cartesian_positions_angstrom": [[-1.362, 2.054, -14.134], [-3.843, 4.728, -13.701], [0.502, 4.033, -13.796], [-1.931, 6.67, -13.602], [-4.591, 9.147, -13.595], [-6.487, 7.199, -13.677], [-0.425, 5.504, -11.684], [1.614, 2.707, -11.693], [-3.222, 7.918, -11.48], [-0.359, 0.839, -11.827], [-5.111, 5.969, -11.521], [-1.504, 2.851, -11.088], [-6.832, 7.231, -9.75], [-1.673, 6.63, -9.556], [-4.864, 9.182, -8.783], [1.835, 5.691, -8.841], [-3.502, 4.617, -9.488], [-2.186, 8.305, -7.819], [-1.964, 3.702, -7.419], [2.041, 3.631, -7.683], [-5.714, 7.447, -7.36], [3.839, 3.868, -6.126], [0.018, 3.824, -6.17], [-3.953, 3.891, -6.179], [-3.801, 7.707, -6.073], [0.0, 1.927, -4.769], [0.0, 5.781, -4.769], [-3.854, 5.781, -4.769], [-3.854, 9.634, -4.769], [-1.927, 9.634, -3.406], [1.927, 1.927, -3.406], [-1.927, 1.927, -3.406], [-1.927, 5.781, -3.406], [-5.781, 7.708, -2.044], [1.927, 3.854, -2.044], [-1.927, 3.854, -2.044], [-1.927, 7.708, -2.044], [-3.854, 3.854, -0.681], [-3.854, 7.708, -0.681], [3.854, 3.854, -0.681], [0.0, 3.854, -0.681], [-3.854, 5.781, 0.681], [-3.854, 9.634, 0.681], [0.0, 1.927, 0.681], [0.0, 5.781, 0.681], [-1.927, 1.927, 2.044], [-1.927, 5.781, 2.044], [-5.781, 5.781, 2.044], [-5.781, 9.634, 2.044], [-1.927, 3.854, 3.406], [-1.927, 7.708, 3.406], [-5.781, 7.708, 3.406], [1.927, 3.854, 3.406], [3.854, 3.854, 4.769], [0.0, 3.854, 4.769], [0.0, 7.708, 4.769], [-3.854, 7.708, 4.769], [0.086, 1.928, 6.135], [-0.142, 5.79, 6.178], [-3.959, 5.769, 6.143], [-3.714, 9.632, 6.134], [-1.945, 1.941, 7.269], [-5.553, 9.611, 7.449], [-2.223, 5.843, 7.608], [-1.897, 9.559, 7.692], [-5.742, 7.708, 8.956], [1.978, 3.847, 8.88], [-1.989, 3.821, 8.986], [-2.014, 7.712, 9.185], [-0.032, 5.745, 9.432], [0.044, 1.888, 9.416], [-4.073, 8.221, 10.571], [-6.599, 6.803, 11.354], [2.054, 3.691, 11.88], [-1.694, 7.756, 12.191], [0.089, 5.678, 12.078], [-1.795, 3.705, 12.124], [0.275, 1.626, 12.052], [-4.337, 6.61, 12.716], [-3.438, 9.413, 14.605], [0.256, 5.421, 14.754], [2.317, 3.566, 14.615], [-1.757, 3.576, 14.947], [0.337, 1.696, 14.843], [-3.524, 5.734, 15.475], [-1.508, 7.562, 15.497], [-5.65, 7.871, 17.001], [-0.716, 3.558, 17.254], [-2.668, 8.799, 17.779], [2.489, 3.488, 17.365], [0.122, 6.506, 17.802], [-4.589, 6.919, 19.757], [0.504, 1.78, 19.458], [-1.967, 4.523, 19.817], [-3.982, 10.188, 20.886], [1.256, 5.028, 21.01], [-1.349, 7.617, 21.0], [-5.982, 8.371, 22.895], [-0.76, 3.186, 23.016], [-3.318, 5.69, 22.972]]}, "structure_relaxed_in_r2scan": {"lattice_angstrom": [[3.854, 3.854, 0.0], [-7.707, 7.707, 0.0], [-5.187, 3.016, 38.512]], "species": ["Dy", "Dy", "P", "P", "P", "Dy", "Dy", "Dy", "Dy", "P", "P", "Ga", "Dy", "P", "Ga", "Ga", "Dy", "Ga", "P", "P", "P", "Ga", "Ga", "Ga", "Ga", "P", "P", "P", "P", "Ga", "Ga", "Ga", "Ga", "P", "P", "P", "P", "Ga", "Ga", "Ga", "Ga", "P", "P", "P", "P", "Ga", "Ga", "Ga", "Ga", "P", "P", "P", "P", "Ga", "Ga", "Ga", "Ga", "P", "P", "P", "P", "Ga", "Ga", "Ga", "Ga", "P", "P", "P", "P", "Dy", "Dy", "Ga", "Ga", "Dy", "Dy", "P", "Dy", "P", "Ga", "Dy", "Dy", "P", "P", "Dy", "Dy", "P", "Ga", "Ga", "Dy", "Dy", "Dy", "Dy", "Dy", "Dy", "Dy", "Dy", "Dy", "Dy", "Dy", "Dy"], "cartesian_positions_angstrom": [[-1.359, 2.035, -14.106], [-3.894, 4.725, -13.722], [0.505, 4.012, -13.755], [-1.961, 6.649, -13.58], [-4.576, 9.133, -13.544], [-6.496, 7.211, -13.658], [-0.477, 5.48, -11.69], [1.612, 2.71, -11.7], [-3.202, 7.89, -11.454], [-0.334, 0.812, -11.76], [-5.113, 5.964, -11.494], [-1.538, 2.79, -11.105], [-6.792, 7.178, -9.706], [-1.625, 6.569, -9.55], [-5.073, 9.328, -8.825], [1.82, 5.736, -8.817], [-3.488, 4.607, -9.483], [-2.107, 8.152, -7.808], [-1.921, 3.753, -7.413], [2.05, 3.695, -7.65], [-5.699, 7.534, -7.35], [3.875, 3.863, -6.127], [0.043, 3.827, -6.166], [-3.908, 3.894, -6.196], [-3.752, 7.699, -6.11], [0.0, 1.927, -4.769], [0.0, 5.781, -4.769], [-3.854, 5.781, -4.769], [-3.854, 9.634, -4.769], [-1.927, 9.634, -3.406], [1.927, 1.927, -3.406], [-1.927, 1.927, -3.406], [-1.927, 5.781, -3.406], [-5.781, 7.708, -2.044], [1.927, 3.854, -2.044], [-1.927, 3.854, -2.044], [-1.927, 7.708, -2.044], [-3.854, 3.854, -0.681], [-3.854, 7.708, -0.681], [3.854, 3.854, -0.681], [0.0, 3.854, -0.681], [-3.854, 5.781, 0.681], [-3.854, 9.634, 0.681], [0.0, 1.927, 0.681], [0.0, 5.781, 0.681], [-1.927, 1.927, 2.044], [-1.927, 5.781, 2.044], [-5.781, 5.781, 2.044], [-5.781, 9.634, 2.044], [-1.927, 3.854, 3.406], [-1.927, 7.708, 3.406], [-5.781, 7.708, 3.406], [1.927, 3.854, 3.406], [3.854, 3.854, 4.769], [0.0, 3.854, 4.769], [0.0, 7.708, 4.769], [-3.854, 7.708, 4.769], [0.09, 1.925, 6.139], [-0.124, 5.784, 6.167], [-3.949, 5.77, 6.144], [-3.719, 9.632, 6.127], [-1.941, 1.936, 7.279], [-5.554, 9.595, 7.471], [-2.202, 5.821, 7.617], [-1.9, 9.558, 7.699], [-5.746, 7.698, 8.973], [1.991, 3.837, 8.91], [-1.988, 3.81, 9.014], [-2.006, 7.685, 9.15], [-0.016, 5.732, 9.447], [0.038, 1.885, 9.427], [-4.056, 8.116, 10.541], [-6.671, 6.784, 11.488], [2.026, 3.731, 11.893], [-1.676, 7.757, 12.125], [0.071, 5.691, 12.081], [-1.767, 3.678, 12.105], [0.273, 1.667, 12.042], [-4.328, 6.611, 12.701], [-3.504, 9.399, 14.488], [0.225, 5.482, 14.708], [2.273, 3.577, 14.622], [-1.771, 3.601, 14.942], [0.281, 1.722, 14.775], [-3.533, 5.734, 15.455], [-1.544, 7.586, 15.504], [-5.655, 7.865, 16.938], [-0.717, 3.551, 17.216], [-2.689, 8.823, 17.747], [2.52, 3.475, 17.335], [0.138, 6.544, 17.764], [-4.611, 6.948, 19.729], [0.517, 1.793, 19.485], [-1.943, 4.56, 19.776], [-3.982, 10.191, 20.863], [1.252, 5.065, 20.954], [-1.322, 7.63, 20.956], [-5.977, 8.363, 22.821], [-0.755, 3.222, 22.918], [-3.295, 5.707, 22.885]]}}], "notes_on_the_results": {"known_limit": "Where our DFT code holds a lanthanide's 4f shell in the core, it uses pslibrary's PAW files with an added f projector. That projector was set by agreement with VASP, so a repeat in VASP isn't wholly independent. ", "notes": ["in cell 1 the two interfaces together are rich in the semiconductor's anions, as the search could choose among a face's endings and add atoms; a real contact with fewer to draw on could have another barrier", "in its cell the two crystals have mixed, so the interface isn't abrupt: the barrier there is that of the mixed layer found, and not of the contact's own crystal and face, and the interface energy includes the heat of that reaction, as far as this thin cell and short search let it go", "the search could add or remove atoms at the chemical potentials given, as if from a reservoir, and the interface energy includes what that gained; had the two crystals been their only source, with pure elements left over, the same cells would give −3.60 J/m², or less if those elements reacted in turn"]}, "run_times": ["structure search with the learned potential PET-MAD (100 atoms): 368 s on 16 vCPUs (AMD EPYC).", "r²SCAN relaxation in our DFT code (100 atoms): 282 s on 16 vCPUs (Intel Xeon).", "r²SCAN single point in our DFT code (100 atoms): 1,448 s on 16 vCPUs (Intel Xeon)."]}